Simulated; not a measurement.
{"formula": "BaSr2Te3", "space_group": "P-3m1", "property": "refractive index and optical absorption", "method": {"name": "r²SCAN+rVV10 by independent particles, moved to HSE06's gap, without excitons, local fields, phonons or spin–orbit coupling", "program": "dft", "known_error": "In our tests on 54 crystals with direct gaps over 1.2 eV, it missed the refractive index measured below the gap by 3% on average, while Abbe numbers were about a quarter too high, and absorption near the edge was often only half the measured."}, "notes": ["The onsets share the error of HSE06's gap. In our tests on 150 semiconductors to which it gave 1 to 4 eV, HSE06 missed the measured gap by 0.3 eV on average, and was up to about 1 eV too narrow in ionic ones.", "The remaining notes are on the crystal's structure and ground state.", "The gap in r²SCAN+rVV10 is typically 20 to 30% too narrow, by our tests.", "With spin–orbit coupling a gap in r²SCAN+rVV10 is usually too narrow, so it needn't be nearer the real one than the gap without."], "caution": "Some of these results are doubtful; see the notes after them.", "values": {"refractive_index_at_long_wavelengths": 2.33, "electronic_permittivity": 5.41, "refractive_index_at_589_nm": 2.51, "refractive_index_at_589_nm_by_polarisation": {"across c": 2.5, "along c": 2.51}, "birefringence_at_long_wavelengths": 0.005, "birefringence_at_589_nm": 0.008, "abbe_number": null, "onset_of_direct_absorption_at_1_per_μm_eV": 3.01, "onset_above_band_gap_eV": 0.67, "onset_of_direct_absorption_at_10_per_μm_eV": 3.14, "direct_absorption_at_589_nm_per_μm": 0, "efficiency_of_an_ideal_solar_cell_0.5_μm_thick_by_direct_absorption_percent": 3.3}, "structure": {"cell": {"a": 4.794, "c": 11.76}, "sites": [["Ba", "1a", 0, 0, 0], ["Sr", "2d", "1/3", "2/3", 0.3389], ["Te", "1b", 0, 0, 0.5], ["Te", "2d", "1/3", "2/3", 0.8218]], "relaxed_in": "r²SCAN+rVV10", "starting_structure": "a calculated one from the Open Quantum Materials Database"}, "ground_state": {"method": "r²SCAN+rVV10", "program": "dft", "energy_above_hull_meV_per_atom": 6, "magnetic_order": "none"}, "notes_on_the_results": {"notes": ["Every transition is moved up by 0.43 eV, which makes the least direct gap 3.01 eV, as in HSE06. The band gap in HSE06 is 2.34 eV, and without phonons nothing is absorbed between the two.", "The transition across r²SCAN+rVV10's least direct gap, at M, is allowed: its Kane energy 2|p|²/m is 3.90 eV, as a mean over polarisations (3.9 across c and 4.0 along c). That is summed over the 2 transitions within about 0.03 eV of the lowest.", "Up to 10 eV, the mean ε₂, smoothed, has a peak of 9.0 at 5.9 eV.", "The mean index rises by 0.1745 from 656 to 486 nm, for an Abbe number of 8.6, which doesn't count, since with phonons the crystal would absorb some of that light across its indirect gap.", "Sunlight (AM1.5G) offers 8.4 mA/cm² above the band gap of 2.34 eV, of which a film 500 nm thick on a mirror, with no reflection at its front, absorbs 1.8 by direct transitions. With only the radiative loss of a perfect absorber with that gap, a film's efficiency would be 3.3%. With so indirect a gap a real film also absorbs with a phonon's help, as silicon does, and could be far more efficient.", "Spin–orbit coupling, which is left out, narrows the least direct gap by 0.27 eV, and may move the onsets by as much."]}, "run_times": {"this_property": ["HSE06 single point with band energies (6 atoms, 50 k-points, bands at 2 k-points): 14 s on 16 vCPUs (AMD EPYC).", "r²SCAN+rVV10 single point with independent-particle optics, 2 runs (6 atoms, 72 k-points): 14 s (1 k-point for the optics, 31 empty bands) and 3.4 min (55 empty bands) on 4 vCPUs (AMD EPYC).", "Together these used 18 vCPU-minutes."]}}